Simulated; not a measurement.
{"subject": "A step of wet etching: the Si–O bond of Si(OH)₃–OC₂H₅, attacked in water by H₃PO₄, with 3 further water molecules", "context": "The cluster is a free molecule that stands for one site of deposited SiO₂, with no lattice to hold it. The etchant is met in hot phosphoric acid. Clusters and etchants are crossed systematically, so this needn't be a workable etch, and one step's rate isn't a film's etch rate.", "cluster_smiles": "CC[O:2][Si:1](O)(O)O", "etchant_smiles": "[OH:3]P(O)(O)=O", "numbered_atoms": "1 is the centre, 2 leaves it, and 3 or an atom like it attacks. Protons on N, O, S and halogens are free to move, so the names are of the starting forms.", "total_charge": 0, "method": {"search": "A learned potential (OrbMol-v2), with a correction for the solvent that we fitted to DFT, searched at random for the complexes, intermediates and saddles, with protons passing directly or by way of the other molecules. It kept only paths on which the named etchant breaks the named bond, though a water may bind the centre too, and which leave the cluster's other bonds whole. So an attack by another of the molecules, on another bond or on a capping group may be faster. Most of that search ran on a quicker network that we taught to copy the potential, which then refined the lowest. All structures are closed shells, so no path by way of radicals, or of the solid's own electrons and holes, was searched.", "structures_and_vibrations": "B3LYP-D4 in PySCF, in a C-PCM continuum of water with SMD's radii (but at least 2 Å for metals), then converged the lowest candidates, followed each saddle downhill to both its ends by relaxations in short steps, and gave the vibrations, by differences of its forces. Its basis is def2-SVP on H to F, and def2-TZVP on heavier atoms without the main groups' f functions, with diffuse functions on N, chalcogens and halogens. Every structure, vibration and energy here is from DFT or beyond. ", "energies": "Final energies are single points by PySCF, in the def2-TZVPD basis with density fitting, in SMD's continuum of water at 25 °C, with SMD18's radii for Br and I and at least 2 Å for each metal. Elements past Kr have def2's scalar-relativistic core potentials, and there is no other relativity, no spin–orbit coupling and no counterpoise correction. The second continuum is C-PCM, with 1.2 times the van der Waals radii (1.32 Å for H, and at least 2.4 Å for metals) and no surface tensions. The values in a vacuum are on the same structures. There most ions with two or more negative charges don't bind their last electrons, which only the basis holds in. CCSD(T) is a composite estimate of its basis limit in a vacuum, with ωB97M-V's solvation energy added: Hartree–Fock in quadruple zeta, MP2's correlation extrapolated from triple and quadruple zeta (both by PySCF), and Psi4's DLPNO-CCSD(T) less its local MP2 in triple zeta, with its normal cut-offs, but for a tight one on pairs and looser ones on triples. The bases are jun-cc-pV(n+d)Z for H, B to F and Al to Cl, cc-pwCVnZ for the d block, and aug-cc-pwCVnZ less its highest diffuse shell for the heavier p block, with core potentials from Cu on. The d block's outer cores and the heavier p block's d shells are correlated, and other cores are frozen. On 14 small reactions of ours, the local approximation was 0.014 eV (0.6% of their mean size) from canonical CCSD(T) on average, and at most 0.04 eV (3%), and bound every complex a little too weakly.", "charges_and_bond_orders": "Charges, Wiberg's bond orders (both in intrinsic atomic orbitals) and frontier levels are ωB97M-V's in SMD. Atoms are numbered by their lines in that point's own structure, and angles are in degrees.", "free_energies": "A free energy adds to each method's energy the zero-point and thermal terms of a rigid rotor and harmonic oscillator, with Grimme's free-rotor entropy for soft modes, at 1 mol/L. Each state is the lowest arrangement that was found for it, with no symmetry number or entropy of conformers, so values are for one bond. Changes of conformer and of hydrogen bonds, the moves of protons away from an intermediate's centre or within the reactants' and products' complexes, and a metal's uptake of water are all taken to be fast.", "barriers_and_rates": "The barrier is the largest rise in free energy along the path, from the separate reactants, their complex, or any intermediate that is reached before that rise's top. B3LYP-D4, with estimated thermal terms, judges which minima off the path are so reached. But where such a minimum seemed deep enough to raise the barrier, and its way in lay within about 30 kJ/mol of that top, ωB97M-V at 25 °C settles it for all methods. Every method's barrier is along the path that is lowest by ωB97M-V, which needn't be its own lowest. Rates are Eyring's, with no tunnelling or recrossing. The continuum is that of pure water at 25 °C at every temperature, which is a rough stand-in for a hot or concentrated bath, and its own entropy is counted in the energy. Bringing molecules together costs a gas's entropy here, so a barrier from the separate reactants probably grows too fast with temperature, by roughly 15 kJ/mol in 100 K, and these rates give no reliable activation energy."}, "known_errors": "These calculations missed their check against measurements, in every method. On 31 measured rates of molecules in water, ωB97M-V's barriers are 13 kJ/mol (17%) off on average, which is over a hundredfold in rate. It orders 49 of 53 clearly different pairs of molecules' rates rightly, but its differences are about as far off as the measured ones are large. Against 19 etch rates of Si, Ge and their compounds, each taken as one site's barrier, it's 27 kJ/mol (30%) off, and orders only 16 of 21 clear pairs rightly, so it doesn't predict selectivities. Its 22 activation energies are 30 kJ/mol (51%) too low on average. No molecule tested an oxidation, fluoride's attack on Si, or any bond of Si or Ge but Si–O, and nothing tested HfO₂, ZrO₂, a low-k film or any III–V compound but AlN. For Si–O bonds, ωB97M-V's barriers are 13 kJ/mol (19%) too high on average for four methylsiloxanes with H₃O⁺ and OH⁻, but 30 (30%) too low against six etch rates of silica. In our own tests, three new searches in place of the one, with an earlier and less thorough way of following them up, moved 102 barriers by 4 kJ/mol (6%) on average, 13 of them by over 10, and by at most 26. Converging and vibrating the structures again in a triple-zeta basis on every atom moved 21 smaller cases' barriers by 1.2 kJ/mol (1.4%) on average, and by at most 4. The forces leave out the grid's response. Adding it, on a finer grid, moved 34 structures' free energies by 0.3 kJ/mol on average (0.4% of a typical barrier), and by at most 3.", "separate_reactants": {"about": "The zero of every level is the cluster alone at 1 mol/L, and the etchant together with its waters at 1 mol/L, each in the continuum.", "cluster": {"centre": "Si4", "centre's_charge": 1.95, "centre's_neighbours": [{"atoms": "Si4–O3", "group": "O(C), which leaves", "length_ang": 1.627, "bond_order": 0.74, "charge": -0.77, "hydrogen_bonds_accepted": 0}, {"atoms": "Si4–O5", "group": "OH", "length_ang": 1.637, "bond_order": 0.75, "charge": -0.91, "hydrogen_bonds_accepted": 0, "angle_from_the_leaving_atom": 102}, {"atoms": "Si4–O6", "group": "OH", "length_ang": 1.637, "bond_order": 0.75, "charge": -0.91, "hydrogen_bonds_accepted": 0, "angle_from_the_leaving_atom": 114}, {"atoms": "Si4–O7", "group": "OH", "length_ang": 1.637, "bond_order": 0.75, "charge": -0.92, "hydrogen_bonds_accepted": 0, "angle_from_the_leaving_atom": 114}], "highest_filled_eV": -10.734, "lowest_empty_eV": 0.693, "imaginary_modes_counted_as_real_per_cm": ["8i"]}, "etchant_with_its_waters": {"molecules": "H₃PO₄ + 3 H₂O", "highest_filled_eV": -11.023, "imaginary_modes_counted_as_real_per_cm": ["14i"]}}, "mechanism": "associative: the centre takes a new group, and the bond breaks afterwards", "lowest_path_found": [{"point": "the reactants' complex", "molecules": "SiC₂H₈O₄ + H₃PO₄ + 3 H₂O", "free_energy_at_25_C_kJ_per_mol": {"ωB97M-V": 9.4, "PBE0-D3(BJ)": 2.1, "r²SCAN-D4": 0.2, "LC-ωPBE-D3(BJ)": 9.0, "ωB97M-V in C-PCM": 5.0}, "energy_without_thermal_terms_by_ωB97M-V_kJ_per_mol": -57.6, "centre": "Si4", "centre's_charge": 1.94, "centre's_neighbours": [{"atoms": "Si4–O3", "group": "O(C), which leaves", "length_ang": 1.658, "bond_order": 0.67, "charge": -0.73, "hydrogen_bonds_accepted": 1}, {"atoms": "Si4–O5", "group": "OH", "length_ang": 1.631, "bond_order": 0.76, "charge": -0.91, "hydrogen_bonds_accepted": 0, "angle_from_the_leaving_atom": 113}, {"atoms": "Si4–O6", "group": "OH", "length_ang": 1.626, "bond_order": 0.78, "charge": -0.93, "hydrogen_bonds_accepted": 0, "angle_from_the_leaving_atom": 106}, {"atoms": "Si4–O7", "group": "OH", "length_ang": 1.63, "bond_order": 0.77, "charge": -0.94, "hydrogen_bonds_accepted": 0, "angle_from_the_leaving_atom": 109}], "imaginary_modes_counted_as_real_per_cm": ["63i"]}, {"point": "saddle 1", "what": "Between the two ends of its descents, Si4–O11 forms and H24 moves from O8 to O3.", "unstable_mode_per_cm": "649i", "that_mode_mostly_changes": ["O8–H24", "O3–H24"], "free_energy_at_25_C_kJ_per_mol": {"ωB97M-V": 63.7, "PBE0-D3(BJ)": 56.4, "r²SCAN-D4": 50.9, "LC-ωPBE-D3(BJ)": 59.3, "ωB97M-V in C-PCM": 58.4}, "energy_without_thermal_terms_by_ωB97M-V_kJ_per_mol": -4.2, "centre": "Si4", "centre's_charge": 1.88, "centre's_neighbours": [{"atoms": "Si4–O3", "group": "OH(C), which leaves", "length_ang": 1.736, "bond_order": 0.56, "charge": -0.64, "hydrogen_bonds_accepted": 0}, {"atoms": "Si4–O5", "group": "OH", "length_ang": 1.661, "bond_order": 0.73, "charge": -0.91, "hydrogen_bonds_accepted": 0, "angle_from_the_leaving_atom": 121}, {"atoms": "Si4–O6", "group": "OH", "length_ang": 1.681, "bond_order": 0.69, "charge": -0.87, "hydrogen_bonds_accepted": 1, "angle_from_the_leaving_atom": 114}, {"atoms": "Si4–O7", "group": "OH", "length_ang": 1.705, "bond_order": 0.64, "charge": -0.94, "hydrogen_bonds_accepted": 0, "angle_from_the_leaving_atom": 95}, {"atoms": "Si4–O11", "group": "O(P)", "length_ang": 1.883, "bond_order": 0.43, "charge": -0.98, "hydrogen_bonds_accepted": 0, "angle_from_the_leaving_atom": 86}], "other_changing_bonds": [{"atoms": "O3–H24", "length_ang": 1.197, "bond_order": 0.41}, {"atoms": "O8–H24", "length_ang": 1.212, "bond_order": 0.41}]}, {"point": "intermediate 1", "what": "an adduct", "molecules": "SiC₂H₁₁PO₈ + 3 H₂O", "free_energy_at_25_C_kJ_per_mol": {"ωB97M-V": 49.9, "PBE0-D3(BJ)": 51.1, "r²SCAN-D4": 45.0, "LC-ωPBE-D3(BJ)": 52.2, "ωB97M-V in C-PCM": 45.6}, "energy_without_thermal_terms_by_ωB97M-V_kJ_per_mol": -32.0, "centre": "Si4", "centre's_charge": 1.89, "centre's_neighbours": [{"atoms": "Si4–O3", "group": "OH(C), which leaves", "length_ang": 1.984, "bond_order": 0.34, "charge": -0.56, "hydrogen_bonds_accepted": 0}, {"atoms": "Si4–O5", "group": "OH", "length_ang": 1.658, "bond_order": 0.73, "charge": -0.91, "hydrogen_bonds_accepted": 0, "angle_from_the_leaving_atom": 82}, {"atoms": "Si4–O6", "group": "OH", "length_ang": 1.723, "bond_order": 0.62, "charge": -0.89, "hydrogen_bonds_accepted": 1, "angle_from_the_leaving_atom": 178}, {"atoms": "Si4–O7", "group": "OH", "length_ang": 1.654, "bond_order": 0.74, "charge": -0.91, "hydrogen_bonds_accepted": 0, "angle_from_the_leaving_atom": 84}, {"atoms": "Si4–O10", "group": "O(P)", "length_ang": 1.683, "bond_order": 0.6, "charge": -0.98, "hydrogen_bonds_accepted": 0, "angle_from_the_leaving_atom": 87}]}, {"point": "saddle 2", "what": "Between the two ends of its descents, Si4–O3 breaks.", "unstable_mode_per_cm": "111i", "that_mode_mostly_changes": ["O3–Si4"], "free_energy_at_25_C_kJ_per_mol": {"ωB97M-V": 60.4, "PBE0-D3(BJ)": 54.5, "r²SCAN-D4": 50.4, "LC-ωPBE-D3(BJ)": 58.9, "ωB97M-V in C-PCM": 62.0}, "energy_without_thermal_terms_by_ωB97M-V_kJ_per_mol": -18.3, "centre": "Si4", "centre's_charge": 1.91, "centre's_neighbours": [{"atoms": "Si4–O3", "group": "OH(C), which leaves", "length_ang": 2.247, "bond_order": 0.22, "charge": -0.59, "hydrogen_bonds_accepted": 0}, {"atoms": "Si4–O5", "group": "OH", "length_ang": 1.655, "bond_order": 0.7, "charge": -0.87, "hydrogen_bonds_accepted": 1, "angle_from_the_leaving_atom": 81}, {"atoms": "Si4–O6", "group": "OH", "length_ang": 1.685, "bond_order": 0.65, "charge": -0.89, "hydrogen_bonds_accepted": 1, "angle_from_the_leaving_atom": 177}, {"atoms": "Si4–O7", "group": "OH", "length_ang": 1.641, "bond_order": 0.76, "charge": -0.9, "hydrogen_bonds_accepted": 0, "angle_from_the_leaving_atom": 81}, {"atoms": "Si4–O11", "group": "O(P)", "length_ang": 1.65, "bond_order": 0.67, "charge": -0.98, "hydrogen_bonds_accepted": 0, "angle_from_the_leaving_atom": 82}]}, {"point": "the products' complex", "molecules": "SiH₅PO₇ + C₂H₆O + 3 H₂O", "free_energy_at_25_C_kJ_per_mol": {"ωB97M-V": 10.5, "PBE0-D3(BJ)": 2.1, "r²SCAN-D4": 1.2, "LC-ωPBE-D3(BJ)": 10.7, "ωB97M-V in C-PCM": 10.4}, "energy_without_thermal_terms_by_ωB97M-V_kJ_per_mol": -62.6, "centre": "Si4", "centre's_charge": 1.95, "centre's_neighbours": [{"atoms": "Si4–O3", "group": "OH(C), which leaves", "length_ang": 4.177, "bond_order": 0, "charge": -0.59, "hydrogen_bonds_accepted": 1}, {"atoms": "Si4–O5", "group": "OH", "length_ang": 1.622, "bond_order": 0.79, "charge": -0.94, "hydrogen_bonds_accepted": 0}, {"atoms": "Si4–O6", "group": "OH", "length_ang": 1.632, "bond_order": 0.76, "charge": -0.91, "hydrogen_bonds_accepted": 0}, {"atoms": "Si4–O7", "group": "OH", "length_ang": 1.618, "bond_order": 0.79, "charge": -0.93, "hydrogen_bonds_accepted": 0}, {"atoms": "Si4–O12", "group": "O(P)", "length_ang": 1.659, "bond_order": 0.65, "charge": -0.98, "hydrogen_bonds_accepted": 0}]}], "barrier": {"at_25_C_kJ_per_mol": {"ωB97M-V": 63.7, "PBE0-D3(BJ)": 56.4, "r²SCAN-D4": 50.9, "LC-ωPBE-D3(BJ)": 59.3, "ωB97M-V in C-PCM": 62.0}, "range_over_the_methods_kJ_per_mol": 12.8, "that_range_as_percent_of_ωB97M-V's_barrier": 20, "by_ωB97M-V_it_runs": "from the separate reactants to saddle 1", "its_parts_by_ωB97M-V_kJ_per_mol": {"energy_in_a_vacuum": -109.5, "the_continuum": 105.3, "zero_point_energy": 4.6, "thermal_enthalpy": -6.0, "minus_T_times_entropy": 69.3}, "the_same_rise_by_the_structures'_B3LYP-D4_kJ_per_mol": 63.7}, "rates": [{"celsius": 25, "barrier_by_ωB97M-V_kJ_per_mol": 63.7, "log10_of_the_rate_per_second_with_1_mol_per_L_of_etchant": {"ωB97M-V": 1.6, "PBE0-D3(BJ)": 2.9, "r²SCAN-D4": 3.9, "LC-ωPBE-D3(BJ)": 2.4, "ωB97M-V in C-PCM": 1.9}, "log10_of_the_dilute_rate_constant_from_the_separate_reactants_by_ωB97M-V_L_per_mol_s": 1.6}, {"celsius": 80, "barrier_by_ωB97M-V_kJ_per_mol": 76.4, "log10_of_the_rate_per_second_with_1_mol_per_L_of_etchant": {"ωB97M-V": 1.6, "PBE0-D3(BJ)": 2.7, "r²SCAN-D4": 3.5, "LC-ωPBE-D3(BJ)": 2.2, "ωB97M-V in C-PCM": 1.8}}, {"celsius": 160, "barrier_by_ωB97M-V_kJ_per_mol": 94.9, "log10_of_the_rate_per_second_with_1_mol_per_L_of_etchant": {"ωB97M-V": 1.5, "PBE0-D3(BJ)": 2.4, "r²SCAN-D4": 3.1, "LC-ωPBE-D3(BJ)": 2.0, "ωB97M-V in C-PCM": 1.7}}], "another_path": {"mechanism": "associative: the centre takes a new group, and the bond breaks afterwards", "points": ["the reactants' complex", {"point": "saddle 3", "what": "Between the two ends of its descents, Si4–O11 forms.", "unstable_mode_per_cm": "110i", "that_mode_mostly_changes": ["Si4–O11"], "free_energy_at_25_C_kJ_per_mol": {"ωB97M-V": 55.5, "PBE0-D3(BJ)": 54.4, "r²SCAN-D4": 49.0, "LC-ωPBE-D3(BJ)": 56.7, "ωB97M-V in C-PCM": 48.8}, "energy_without_thermal_terms_by_ωB97M-V_kJ_per_mol": -19.6, "note": "By ωB97M-V, with the thermal terms, it lies under a neighbouring minimum, and so is no barrier from that side.", "centre": "Si4", "centre's_charge": 1.88, "centre's_neighbours": [{"atoms": "Si4–O3", "group": "O(C), which leaves", "length_ang": 1.684, "bond_order": 0.64, "charge": -0.72, "hydrogen_bonds_accepted": 2}, {"atoms": "Si4–O5", "group": "OH", "length_ang": 1.651, "bond_order": 0.75, "charge": -0.91, "hydrogen_bonds_accepted": 0, "angle_from_the_leaving_atom": 115}, {"atoms": "Si4–O6", "group": "OH", "length_ang": 1.665, "bond_order": 0.69, "charge": -0.87, "hydrogen_bonds_accepted": 1, "angle_from_the_leaving_atom": 116}, {"atoms": "Si4–O7", "group": "OH", "length_ang": 1.682, "bond_order": 0.67, "charge": -0.94, "hydrogen_bonds_accepted": 0, "angle_from_the_leaving_atom": 102}, {"atoms": "Si4–O11", "group": "O(P)", "length_ang": 2.143, "bond_order": 0.28, "charge": -1.0, "hydrogen_bonds_accepted": 0, "angle_from_the_leaving_atom": 83}]}, {"point": "intermediate 2", "what": "an adduct", "molecules": "SiC₂H₁₁PO₈ + 3 H₂O", "free_energy_at_25_C_kJ_per_mol": {"ωB97M-V": 58.5, "PBE0-D3(BJ)": 52.2, "r²SCAN-D4": 47.7, "LC-ωPBE-D3(BJ)": 55.7, "ωB97M-V in C-PCM": 50.5}, "energy_without_thermal_terms_by_ωB97M-V_kJ_per_mol": -19.8, "centre": "Si4", "centre's_charge": 1.86, "centre's_neighbours": [{"atoms": "Si4–O3", "group": "O(C), which leaves", "length_ang": 1.689, "bond_order": 0.65, "charge": -0.72, "hydrogen_bonds_accepted": 1}, {"atoms": "Si4–O5", "group": "OH", "length_ang": 1.72, "bond_order": 0.63, "charge": -0.95, "hydrogen_bonds_accepted": 0, "angle_from_the_leaving_atom": 98}, {"atoms": "Si4–O6", "group": "OH", "length_ang": 1.687, "bond_order": 0.68, "charge": -0.87, "hydrogen_bonds_accepted": 1, "angle_from_the_leaving_atom": 116}, {"atoms": "Si4–O7", "group": "OH", "length_ang": 1.681, "bond_order": 0.67, "charge": -0.88, "hydrogen_bonds_accepted": 1, "angle_from_the_leaving_atom": 119}, {"atoms": "Si4–O11", "group": "O(P)", "length_ang": 1.881, "bond_order": 0.42, "charge": -0.97, "hydrogen_bonds_accepted": 0, "angle_from_the_leaving_atom": 87}]}, {"point": "saddle 4", "what": "Between the two ends of its descents, H24 moves from O8 to O3.", "unstable_mode_per_cm": "712i", "that_mode_mostly_changes": ["O3–H24", "O8–H24"], "free_energy_at_25_C_kJ_per_mol": {"ωB97M-V": 65.7, "PBE0-D3(BJ)": 60.9, "r²SCAN-D4": 53.4, "LC-ωPBE-D3(BJ)": 62.7, "ωB97M-V in C-PCM": 57.5}, "energy_without_thermal_terms_by_ωB97M-V_kJ_per_mol": -7.2, "centre": "Si4", "centre's_charge": 1.87, "centre's_neighbours": [{"atoms": "Si4–O3", "group": "O(C), which leaves", "length_ang": 1.735, "bond_order": 0.56, "charge": -0.64, "hydrogen_bonds_accepted": 1}, {"atoms": "Si4–O5", "group": "OH", "length_ang": 1.711, "bond_order": 0.64, "charge": -0.94, "hydrogen_bonds_accepted": 0, "angle_from_the_leaving_atom": 95}, {"atoms": "Si4–O6", "group": "OH", "length_ang": 1.68, "bond_order": 0.69, "charge": -0.88, "hydrogen_bonds_accepted": 1, "angle_from_the_leaving_atom": 118}, {"atoms": "Si4–O7", "group": "OH", "length_ang": 1.682, "bond_order": 0.7, "charge": -0.88, "hydrogen_bonds_accepted": 1, "angle_from_the_leaving_atom": 114}, {"atoms": "Si4–O11", "group": "O(P)", "length_ang": 1.827, "bond_order": 0.46, "charge": -0.98, "hydrogen_bonds_accepted": 0, "angle_from_the_leaving_atom": 87}], "other_changing_bonds": [{"atoms": "O3–H24", "length_ang": 1.215, "bond_order": 0.39}, {"atoms": "O8–H24", "length_ang": 1.198, "bond_order": 0.43}]}, "intermediate 1", "saddle 2", "the products' complex"], "barrier_at_25_C_kJ_per_mol": {"ωB97M-V": 65.7, "PBE0-D3(BJ)": 60.9, "r²SCAN-D4": 53.4, "LC-ωPBE-D3(BJ)": 62.7, "ωB97M-V in C-PCM": 62.0}}, "net_reaction": {"about": "That bond's reaction with the neutral reagent, between separate molecules in the continuum with no explicit water, each at 1 mol/L but for water, which is pure. Against eight measured equilibria, ωB97M-V's net reactions are 28 kJ/mol (109%) too favourable for the four in which HF replaces a borate's OH, and 6 (47%) off on average for the rest.", "smiles": "CCO[Si](O)(O)O + O=P(O)(O)O >> CCO + O=P(O)(O)O[Si](O)(O)O", "free_energy_at_25_C_kJ_per_mol": {"ωB97M-V": -2.0, "PBE0-D3(BJ)": -3.3, "r²SCAN-D4": -2.0, "LC-ωPBE-D3(BJ)": -3.3, "CCSD(T)": -2.9, "ωB97M-V in C-PCM": -3.9}, "energy_without_thermal_terms_by_ωB97M-V_kJ_per_mol": -9.5}, "other_saddles_or_held_points": {"about": "These are the structures' own B3LYP-D4 energies, with no thermal terms, above the reactants' complex. None is on the paths above.", "list": [{"between": ["an adduct", "an adduct"], "is_a_saddle": true, "energy_kJ_per_mol": 50.1, "changing_bonds_ang": ["O–H 1.18", "O–H 1.24"]}, {"between": ["the products' complex", "an adduct"], "is_a_saddle": true, "energy_kJ_per_mol": 50.8, "changing_bonds_ang": ["O–Si 1.93", "O–H 1.20", "O–H 1.52", "O–H 1.21", "O–H 1.03"]}, {"between": ["intermediate 2", "an adduct"], "is_a_saddle": true, "energy_kJ_per_mol": 64.6, "changing_bonds_ang": ["O–H 1.56", "O–H 1.03", "O–H 1.20", "O–H 1.58", "O–H 1.22", "O–H 1.02"]}, {"between": ["the reactants' complex", "an adduct"], "is_a_saddle": true, "energy_kJ_per_mol": 72.5, "changing_bonds_ang": ["Si–O 2.37"]}, {"between": ["the products' complex", "intermediate 2"], "is_a_saddle": true, "energy_kJ_per_mol": 98.0, "changing_bonds_ang": ["O–H 3.28"]}]}, "starts_in_the_search": 9761, "series": ["Si(OH)₃ bound to a precursor's leftover group, in which what changes is the group that leaves", "Si(OH)₃–OC₂H₅ with each etchant"], "structures_ang": {"the separate cluster": ["C -0.822 2.044 0.171", "C 0.317 1.210 0.729", "O 0.790 0.260 -0.245", "Si 0.352 -1.303 -0.353", "O 1.045 -1.758 -1.764", "O -1.268 -1.535 -0.306", "O 0.834 -2.209 0.922", "H -0.507 2.576 -0.740", "H -1.138 2.791 0.916", "H -1.692 1.413 -0.074", "H 1.175 1.848 0.989", "H 0.005 0.683 1.646", "H 0.947 -2.678 -2.051", "H -1.819 -1.079 -0.959", "H 1.781 -2.262 1.120"], "the reactants' complex": ["C 1.809 -0.006 -3.215", "C 1.293 -0.524 -1.887", "O 0.473 0.456 -1.209", "Si -1.098 0.840 -1.572", "O -1.228 1.899 -2.806", "O -1.672 1.631 -0.273", "O -1.903 -0.523 -1.959", "O 1.291 0.853 1.238", "P 0.393 0.084 2.282", "O 1.005 -1.329 2.538", "O 0.653 0.792 3.646", "O -1.040 0.055 1.842", "O -1.883 -2.037 0.299", "O -0.316 3.172 3.923", "O 0.617 -3.051 0.679", "H 0.985 0.186 -3.921", "H 2.475 -0.757 -3.669", "H 2.378 0.926 -3.079", "H 2.123 -0.747 -1.201", "H 0.705 -1.446 -2.019", "H -0.996 1.615 -3.703", "H -1.530 1.165 0.589", "H -1.974 -1.188 -1.227", "H 1.004 0.738 0.278", "H 0.884 -2.018 1.784", "H 0.270 1.732 3.736", "H -1.700 -1.327 0.963", "H -2.676 -2.502 0.607", "H 0.080 3.799 3.297", "H -1.266 3.184 3.718", "H -0.311 -2.818 0.427", "H 1.153 -2.855 -0.106"], "saddle 1": ["C -2.731 -0.601 -0.862", "C -1.921 0.613 -1.266", "O -0.519 0.451 -0.921", "Si 0.675 -0.568 -1.664", "O 0.584 -2.222 -1.531", "O 2.043 0.256 -2.189", "O -0.108 -0.633 -3.177", "O 0.209 1.121 1.259", "P 1.455 0.216 1.327", "O 2.767 1.029 1.533", "O 1.514 -0.576 0.021", "O 1.422 -0.708 2.573", "O 3.701 1.795 -0.711", "O -0.794 -1.828 3.107", "O -2.096 0.516 2.722", "H -3.795 -0.423 -1.085", "H -2.632 -0.796 0.217", "H -2.410 -1.497 -1.415", "H -2.248 1.512 -0.726", "H -1.990 0.813 -2.342", "H 0.948 -2.567 -0.704", "H 2.050 0.434 -3.141", "H -0.250 0.212 -3.624", "H -0.262 0.862 0.173", "H 3.174 1.398 0.656", "H -1.301 0.862 2.259", "H -1.405 -1.050 3.010", "H 3.114 1.271 -1.318", "H -1.068 -2.462 2.426", "H 0.529 -1.199 2.765", "H 3.511 2.726 -0.905", "H -2.167 1.042 3.533"], "intermediate 1": ["C -3.190 1.019 -1.018", "C -2.147 0.035 -0.531", "O -1.311 0.642 0.488", "Si -0.122 -0.413 1.675", "O 0.286 1.103 2.206", "O 0.952 -1.311 2.680", "O -1.534 -1.143 2.133", "O 2.774 -1.798 -0.649", "P 1.708 -0.662 -0.759", "O 0.586 -1.021 0.274", "O 1.111 -0.904 -2.187", "O 2.230 0.719 -0.556", "O 3.105 -2.591 1.761", "O -0.148 1.121 -3.206", "O 0.157 2.444 -0.817", "H -3.844 1.344 -0.194", "H -2.720 1.908 -1.467", "H -3.814 0.538 -1.788", "H -1.502 -0.310 -1.352", "H -2.609 -0.840 -0.059", "H 1.041 1.116 2.812", "H 0.844 -1.210 3.636", "H -1.410 -1.906 2.716", "H 0.255 3.373 -0.558", "H 1.034 2.007 -0.677", "H 0.624 -0.109 -2.603", "H 2.946 -2.149 0.305", "H 2.970 -3.547 1.852", "H 0.357 1.533 -3.923", "H -0.119 1.765 -2.460", "H 2.307 -2.165 2.182", "H -0.817 1.412 0.082"], "saddle 2": ["C -1.420 3.449 -1.436", "C -1.409 1.934 -1.337", "O -0.104 1.447 -0.988", "Si 0.568 -0.686 -1.204", "O -1.025 -0.946 -0.839", "O 0.992 -2.306 -1.387", "O 1.036 -0.132 -2.676", "O 0.878 1.724 1.430", "P 1.797 0.538 1.397", "O 3.328 0.998 1.280", "O 1.553 -0.270 0.053", "O 1.773 -0.423 2.555", "O -0.141 -2.054 2.630", "O -1.963 -0.482 1.690", "O 0.410 -3.808 0.825", "H -0.710 3.799 -2.202", "H -1.150 3.908 -0.472", "H -2.428 3.800 -1.711", "H -1.663 1.473 -2.302", "H -2.140 1.580 -0.592", "H -1.303 -1.871 -0.938", "H 1.881 -2.495 -1.720", "H 0.953 0.827 -2.793", "H 0.146 1.740 -0.069", "H 3.476 1.720 0.645", "H 0.633 -3.333 -0.015", "H -0.914 -1.471 2.297", "H 0.680 -1.411 2.631", "H -1.695 -0.507 0.740", "H -1.745 0.414 1.990", "H 0.040 -2.764 1.912", "H -0.334 -4.391 0.606"], "the products' complex": ["C 2.349 2.330 -0.309", "C 2.538 0.951 0.287", "O 1.706 0.818 1.457", "Si -0.185 -1.975 -1.008", "O 0.201 -0.789 -2.046", "O -0.853 -3.243 -1.788", "O 1.095 -2.582 -0.227", "O -0.780 0.899 1.017", "P -1.560 -0.433 1.306", "O -1.202 -1.078 2.594", "O -3.070 -0.068 1.216", "O -1.293 -1.385 0.076", "O -3.776 0.819 -1.086", "O 1.457 -1.755 2.322", "O -1.177 1.503 -1.695", "H 2.629 3.115 0.412", "H 2.983 2.440 -1.202", "H 1.301 2.489 -0.610", "H 3.587 0.790 0.585", "H 2.266 0.170 -0.441", "H 1.807 -0.089 1.834", "H -1.469 -3.067 -2.515", "H 1.292 -2.310 0.707", "H 0.249 0.884 1.196", "H -4.096 0.105 -1.659", "H -0.275 0.081 -1.996", "H -2.908 1.096 -1.468", "H -3.390 0.276 0.299", "H 1.905 -2.290 2.994", "H 0.525 -1.631 2.623", "H -0.957 1.603 -0.745", "H -0.900 2.326 -2.127"], "saddle 3": ["C -1.569 2.266 -1.401", "C -1.959 0.827 -1.128", "O -0.844 0.062 -0.602", "Si 0.450 -0.513 -1.514", "O 0.633 -2.153 -1.513", "O 1.722 0.539 -1.732", "O -0.146 -0.359 -3.080", "O -0.078 0.757 1.797", "P 1.266 -0.069 1.750", "O 2.454 0.887 2.066", "O 1.370 -0.737 0.408", "O 1.283 -1.039 2.960", "O -2.059 -2.080 0.823", "O -0.660 -2.662 3.055", "O 3.193 2.087 -0.062", "H -2.454 2.832 -1.733", "H -0.806 2.331 -2.192", "H -1.175 2.745 -0.492", "H -2.340 0.334 -2.032", "H -2.739 0.772 -0.356", "H 0.970 -2.515 -0.680", "H 1.754 0.897 -2.634", "H -0.824 -0.993 -3.350", "H -0.544 0.622 0.919", "H 2.799 1.412 1.246", "H 4.133 1.949 -0.261", "H -1.217 -2.451 2.256", "H -2.951 -1.754 1.017", "H -1.226 -2.482 3.822", "H 0.485 -1.704 3.020", "H -1.621 -1.344 0.345", "H 2.698 1.534 -0.721"], "intermediate 2": ["C -2.856 0.300 -1.088", "C -1.776 1.364 -1.159", "O -0.540 0.902 -0.586", "Si 0.641 -0.084 -1.282", "O 0.067 -0.033 -2.903", "O 2.125 0.644 -1.618", "O 0.447 -1.753 -1.227", "O -0.099 1.142 1.893", "P 1.233 0.316 1.833", "O 2.450 1.223 2.154", "O 1.335 -0.300 0.453", "O 1.232 -0.716 2.979", "O -1.423 -2.686 0.566", "O -0.701 -2.297 3.108", "O 3.524 2.180 0.077", "H -3.802 0.699 -1.486", "H -3.026 -0.016 -0.046", "H -2.580 -0.586 -1.682", "H -2.066 2.250 -0.574", "H -1.608 1.690 -2.195", "H 0.049 0.832 -3.335", "H 2.243 0.863 -2.554", "H 0.130 -2.106 -2.073", "H -0.461 1.167 0.936", "H 2.921 1.649 1.326", "H 3.067 1.625 -0.613", "H -1.009 -2.439 2.166", "H -0.726 -2.355 -0.051", "H -1.450 -1.890 3.571", "H 0.406 -1.369 3.041", "H -2.210 -2.164 0.347", "H 4.464 1.948 0.022"], "saddle 4": ["C -0.891 2.215 -2.029", "C -1.667 1.208 -1.205", "O -0.774 0.327 -0.474", "Si 0.180 -0.996 -1.063", "O -0.710 -1.205 -2.509", "O 1.578 -0.632 -1.921", "O -0.208 -2.484 -0.383", "O 0.038 0.990 1.680", "P 1.286 0.086 1.673", "O 2.609 0.903 1.697", "O 1.230 -0.772 0.416", "O 1.339 -0.813 2.943", "O -0.505 -2.537 2.452", "O -2.282 -0.433 2.694", "O 3.311 1.193 -0.751", "H -1.594 2.900 -2.530", "H -0.288 1.716 -2.802", "H -0.223 2.811 -1.389", "H -2.328 0.591 -1.826", "H -2.278 1.702 -0.437", "H -1.637 -1.463 -2.422", "H 1.452 -0.633 -2.882", "H -0.779 -3.038 -0.935", "H -0.458 0.770 0.612", "H 2.944 1.100 0.738", "H 3.113 2.069 -1.119", "H -1.562 0.199 2.499", "H -0.418 -2.632 1.475", "H -2.561 -0.225 3.599", "H 0.635 -1.567 2.861", "H -1.266 -1.917 2.569", "H 2.714 0.564 -1.231"]}, "run_times": ["search by a learned potential (OrbMol-v2) plus a model of solvation (32 atoms): 857 s on 32 vCPUs (Intel Xeon).", "convergence of saddles, with the descents to their ends, by B3LYP-D4 in C-PCM water, in PySCF, 9 runs (32 atoms): 442 to 3,606 s each on 16 vCPUs (AMD EPYC, Intel Xeon).", "relaxation of the lowest candidates by B3LYP-D4 in C-PCM water, in PySCF, 4 runs (32 atoms): 517 to 844 s each on 16 vCPUs (AMD EPYC, Intel Xeon).", "vibrations by B3LYP-D4 in C-PCM water, in PySCF, 8 runs (32 atoms): 770 to 1,346 s each on 32 vCPUs (AMD EPYC, Intel Xeon).", "def2-TZVPD single points in PySCF, in four functionals in SMD water, and in ωB97M-V also in C-PCM and a vacuum, 12 runs (32 atoms): 887 to 1,188 s each on 8 vCPUs (AMD EPYC, Intel Xeon).", "search by a learned potential (OrbMol-v2) plus a model of solvation, 3 runs (14 to 17 atoms): 109 to 428 s each on 16 vCPUs (AMD EPYC, Intel Xeon).", "relaxation of the lowest candidates by B3LYP-D4 in C-PCM water, in PySCF, 4 runs (8 to 17 atoms): 30 to 276 s each on 4 vCPUs (AMD EPYC).", "vibrations by B3LYP-D4 in C-PCM water, in PySCF, 3 runs (14 to 17 atoms): 134 to 212 s each on 16 vCPUs (AMD EPYC, Intel Xeon).", "search by a learned potential (OrbMol-v2) plus a model of solvation, 2 runs (8 to 9 atoms): 18 to 161 s each on 4 vCPUs (AMD EPYC).", "vibrations by B3LYP-D4 in C-PCM water, in PySCF, 2 runs (8 to 9 atoms): 54 to 79 s each on 4 vCPUs (AMD EPYC).", "relaxation of the lowest candidates by B3LYP-D4 in C-PCM water, in PySCF (14 atoms): 173 s on 8 vCPUs (Intel Xeon).", "def2-TZVPD single points in PySCF, in four functionals in SMD water, and in ωB97M-V also in C-PCM and a vacuum, 5 runs (8 to 17 atoms): 59 to 249 s each on 4 vCPUs (AMD EPYC)."]}